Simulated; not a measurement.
{"formula": "V12IrAl3", "space_group": "Pmmm", "property": "Mössbauer parameters", "of": {"nucleus": "193Ir"}, "method": {"name": "r²SCAN", "program": "dft", "known_error": "These runs use the DFT code's usual PAW data, as the ground state did."}, "notes": ["The hyperfine field rests on the calculated magnetic order, leaves out its orbital and dipolar parts, which can be as large, and isn't given as a value. It has hardly been tested at this nucleus, and may be several times off.", "Spin–orbit coupling is left out, which can move the gradients at and beside Ir. In our tests it moved some heavy elements' by next to nothing, and Bi's in Bi₂Se₃ by over half.", "The gradients are those of the magnetic state, whose order, uneven filling of the orbitals or slight distortion can give a site a gradient or an asymmetry that the structure's symmetry forbids."], "caution": "The crystal's structure or ground state is in some doubt; see the notes after the results.", "values": {"sites": {"Ir": {"isomer_shift_mm_per_s": 2.56, "quadrupole_splitting_mm_per_s": -0.31, "Vzz_1e21_V_per_m2": -1.96, "asymmetry": 0.25, "Vzz_axis": "along a", "contact_hyperfine_field_T": null}}}, "structure": {"cell": {"a": 4.769, "b": 4.752, "c": 9.585}, "sites": [["V", "2m", 0, 0.2517, 0], ["V", "2n", 0, 0.2439, 0.5], ["V", "2s", 0.5, 0, 0.1187], ["V", "2s", 0.5, 0, 0.3685], ["V", "4x", 0.2548, 0.5, 0.2471], ["Ir", "1f", 0.5, 0.5, 0], ["Al", "1h", 0.5, 0.5, 0.5], ["Al", "2q", 0, 0, 0.2501]], "relaxed_in": "r²SCAN", "starting_structure": "a calculated one from the Alexandria database"}, "ground_state": {"method": "r²SCAN", "program": "dft", "energy_above_hull_meV_per_atom": 66, "magnetic_order": "antiferromagnetic", "kind_of_order_is_decided_in_this_method": false}, "notes_on_the_results": {"notes": ["The parameters are for atoms at rest. Velocities are for the γ ray of 73 keV. The splitting has the sign of eQVzz, for the ground level's tabulated quadrupole moment Q of +751 mb (Stone, IAEA, INDC(NDS)-0833, 2021).", "At Ir the calculation gives a contact hyperfine field of zero.", "By Löwdin's projections in the DFT code, Ir's d orbitals hold 7.87 electrons, and dxy + dx²−y² − (dxz + dyz)/2 − dz² is 0.00, with z along the axis of Vzz. These counts move charge from anions to cations, so they compare only between sites with like neighbours, and to about 0.03 electron. A positive imbalance makes Vzz more positive, but uneven p orbitals, which aren't counted, often outweigh it.", "The isomer shift is against Ir metal, from the density at the nucleus by a straight line that is fitted to the measured shifts of 7 sites. So few sites make the known error itself unsure, and five of them are complex ions, which we calculated in salts of our own choice.", "The remaining notes are on the crystal's structure and ground state.", "The magnetic order is undecided, since the lowest states are too close to rank with confidence. DFT often gives a metal weak moments that the real one lacks, so this one's may not be real."]}, "run_times": {"this_property": ["r²SCAN single point with electric field gradients (16 atoms, 900 k-points, spin-polarised): 11 min on 16 vCPUs (Intel Xeon).", "r²SCAN single point with electric field gradients on a coarser k-mesh as a check (16 atoms, 448 k-points, spin-polarised): 19 min on 4 vCPUs (Intel Xeon).", "r²SCAN single point (16 atoms, 448 k-points, spin-polarised): 3.5 min on 16 vCPUs (AMD EPYC).", "Together these used 5.0 vCPU-hours."]}}